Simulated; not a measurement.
{"formula": "Ba2InRuO6", "space_group": "P-3m1", "property": "electric field gradients and quadrupole couplings", "method": {"name": "r²SCAN", "program": "dft", "known_error": "In our tests on 74 crystals, none a known magnet or with a U, 83 quadrupole couplings lay typically 10% from the measured ones, but small ones can be far off, and in four salts with nearly degenerate d orbitals Fe's Mössbauer splittings were mostly 1.6 to 3 times too large."}, "notes": ["The gradients are for atoms at rest. Vzz is the tensor's principal value of largest size. A coupling is the size of eQVzz/h, for the isotope's tabulated quadrupole moment Q (Stone, IAEA, INDC(NDS)-0833, 2021). A site's number counts its element's sites in the structure's order.", "Spin–orbit coupling is left out, which can move the gradients at and beside In. In our tests it moved some heavy elements' by next to nothing, and Bi's in Bi₂Se₃ by over half.", "The gradients are those of the magnetic state, whose order, uneven filling of the orbitals or slight distortion can give a site a gradient or an asymmetry that the structure's symmetry forbids. Where it makes a site's atoms differ, the largest is given. An NQR line leaves out the hyperfine field of that order, which would split it.", "The remaining notes are on the crystal's structure and ground state.", "A real form can lie above another if it is made at high pressure or temperature. DFT can also misrank two forms, as r²SCAN puts rutile above anatase, and hcp Co above bcc.", "r²SCAN can choose the wrong magnetic order, or give one to a crystal that really has none."], "caution": "Some of these results are doubtful; see the notes after them.", "structure": {"cell": {"a": 5.862, "c": 14.509}, "sites": [["Ba", "2c", 0, 0, 0.2473], ["Ba", "2d", "1/3", "2/3", 0.0946], ["Ba", "2d", "1/3", "2/3", 0.4019], ["In", "1a", 0, 0, 0], ["In", "2d", "1/3", "2/3", 0.6514], ["Ru", "1b", 0, 0, 0.5], ["Ru", "2d", "1/3", "2/3", 0.8431], ["O", "6i", 0.1561, 0.8439, 0.5778], ["O", "6i", 0.1728, 0.8272, 0.9155], ["O", "6i", 0.513, 0.487, 0.2427]], "relaxed_in": "r²SCAN", "starting_structure": "a measured one from the Crystallography Open Database"}, "values": {"sites": {"Ba1": {"Vzz_1e21_V_per_m2": 2.85, "asymmetry": 0.05, "isotope": "137Ba", "quadrupole_coupling_size_MHz": 16.3, "highest_NQR_line_MHz": 8.15}, "Ba2": {"Vzz_1e21_V_per_m2": -0.47, "asymmetry": 0.29, "isotope": "137Ba", "quadrupole_coupling_size_MHz": 2.71, "highest_NQR_line_MHz": 1.37}, "Ba3": {"Vzz_1e21_V_per_m2": 3.43, "asymmetry": 0.03, "isotope": "137Ba", "quadrupole_coupling_size_MHz": 19.6, "highest_NQR_line_MHz": 9.78}, "In1": {"Vzz_1e21_V_per_m2": 0.94, "asymmetry": 0.03, "Vzz_axis": "along c", "isotope": "115In", "quadrupole_coupling_size_MHz": 17.5, "highest_NQR_line_MHz": 2.91}, "In2": {"Vzz_1e21_V_per_m2": -1.88, "asymmetry": 0.02, "Vzz_axis": "along c", "isotope": "115In", "quadrupole_coupling_size_MHz": 35.0, "highest_NQR_line_MHz": 5.84}, "Ru1": {"Vzz_1e21_V_per_m2": -0.032, "asymmetry": 0.15, "isotope": "101Ru", "quadrupole_coupling_size_MHz": 0.351, "highest_NQR_line_MHz": 0.105}, "Ru2": {"Vzz_1e21_V_per_m2": 0.9, "asymmetry": 0.14, "isotope": "101Ru", "quadrupole_coupling_size_MHz": 10.1, "highest_NQR_line_MHz": 3.01}, "O1": {"Vzz_1e21_V_per_m2": 9.24, "asymmetry": 0.01, "isotope": "17O", "quadrupole_coupling_size_MHz": 5.72, "highest_NQR_line_MHz": 1.72}, "O2": {"Vzz_1e21_V_per_m2": 8.58, "asymmetry": 0.04, "isotope": "17O", "quadrupole_coupling_size_MHz": 5.31, "highest_NQR_line_MHz": 1.59}, "O3": {"Vzz_1e21_V_per_m2": 6.36, "asymmetry": 0.8, "isotope": "17O", "quadrupole_coupling_size_MHz": 3.94, "highest_NQR_line_MHz": 1.08}}}, "ground_state": {"method": "r²SCAN", "program": "dft", "energy_above_hull_meV_per_atom": 29, "magnetic_order": "antiferromagnetic"}, "notes_on_the_results": {"notes": ["By Löwdin's projections, In1's p orbital along the axis of Vzz holds 0.42 electrons, and the two across it 0.42 each on average; In2's p orbital along the axis of Vzz holds 0.44 electrons, and the two across it 0.43 each on average. These counts move charge from anions to cations, so they compare only between sites with like neighbours, and to about 0.03 electron. In our tests an imbalance of under 0.2 electron followed the gradient poorly.", "Where the asymmetry is near 1, Vzz's sign and axis say little.", "The remaining notes are on the crystal's structure and ground state.", "The crystal lies 29 meV per atom above another structure of this formula, one from Alexandria in space group Fm-3m.", "Without a U, the gap in r²SCAN of a compound with moments on an open d shell can be several times too narrow.", "The ground state leaves out spin–orbit coupling, which is strong on Ru, and can change or remove the moments, and with them the order and any gap."]}, "run_times": {"this_property": ["r²SCAN single point with electric field gradients (60 atoms, 72 k-points, spin-polarised): 2.4 min on 16 vCPUs (AMD EPYC).", "r²SCAN single point (60 atoms, 72 k-points, spin-polarised): 3.0 min on 16 vCPUs (AMD EPYC).", "Together these used 86 vCPU-minutes."]}}